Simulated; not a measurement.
{"formula": "Cs2LiCeCl6", "space_group": "Fm-3m", "property": "electric field gradients and quadrupole couplings", "method": {"name": "r²SCAN+U (U = 1 eV on Ce)", "program": "dft", "known_error": "In our tests on 74 crystals, none a known magnet or with a U, 83 quadrupole couplings lay typically 10% from the measured ones, but small ones can be far off, and in four salts with nearly degenerate d orbitals Fe's Mössbauer splittings were mostly 1.6 to 3 times too large."}, "notes": ["The gradients are for atoms at rest. Vzz is the tensor's principal value of largest size. A coupling is the size of eQVzz/h, for the isotope's tabulated quadrupole moment Q (Stone, IAEA, INDC(NDS)-0833, 2021).", "Spin–orbit coupling is left out, which can move the gradients at and beside Ce. In our tests it moved some heavy elements' by next to nothing, and Bi's in Bi₂Se₃ by over half.", "The gradients are those of the magnetic state, whose order, uneven filling of the orbitals or slight distortion can give a site a gradient or an asymmetry that the structure's symmetry forbids. Where it makes a site's atoms differ, the largest is given. An NQR line leaves out the hyperfine field of that order, which would split it.", "The remaining notes are on the crystal's structure and ground state.", "In our tests on UO₂, CeO₂ and CeF₃, the gap in r²SCAN+U was about 1 to 3 eV too narrow (against the measured gaps in Chen and Kaltsoyannis, J. Phys. Chem. C 126, 11426, 2022; Lukens et al., Chemical Science, 2023; and Itoh et al., Journal of Luminescence, 2009).", "r²SCAN+U can choose the wrong magnetic order, or give one to a crystal that really has none."], "caution": "The crystal's structure or ground state is in some doubt; see the notes after the results.", "values": {"sites": {"Cs": {"Vzz_1e21_V_per_m2": 0.0}, "Li": {"Vzz_1e21_V_per_m2": 0.0}, "Ce": {"Vzz_1e21_V_per_m2": 0.0}, "Cl": {"Vzz_1e21_V_per_m2": 2.97, "asymmetry": 0.0, "Vzz_axis": "along ⟨100⟩ (along its bonds to Ce and Li)", "isotope": "35Cl", "quadrupole_coupling_size_MHz": 5.87, "highest_NQR_line_MHz": 2.94}}}, "structure": {"cell": {"a": 10.689}, "sites": [["Cs", "8c", 0.25, 0.25, 0.25], ["Li", "4a", 0, 0, 0], ["Ce", "4b", 0.5, 0.5, 0.5], ["Cl", "24e", 0.2429, 0, 0]], "relaxed_in": "r²SCAN+U (U = 1 eV on Ce)", "starting_structure": "a calculated one from the Open Quantum Materials Database"}, "ground_state": {"method": "r²SCAN+U", "program": "dft", "energy_above_hull_meV_per_atom": 1, "magnetic_order": "ferromagnetic", "kind_of_order_is_decided_in_this_method": false}, "notes_on_the_results": {"notes": ["Among the atoms of Cl, Vzz lies along 3 different directions.", "By Löwdin's projections, Cl's p orbital along the axis of Vzz holds 1.80 electrons, and the two across it 1.85 each on average. These counts move charge from anions to cations, so they compare only between sites with like neighbours, and to about 0.03 electron. In our tests an imbalance of under 0.2 electron followed the gradient poorly.", "The remaining notes are on the crystal's structure and ground state.", "The magnetic order is undecided, since the lowest states are too close to rank with confidence. The spins lie 7.6 Å or more apart and hardly couple, so they would be paramagnetic at all but the lowest temperatures.", "The electrons with a U may settle in several states, and this is the lowest that a search found in this cell."]}, "run_times": {"this_property": ["r²SCAN+U single point with electric field gradients (10 atoms, 128 k-points, spin-polarised): 26 s on 4 vCPUs (Intel Xeon).", "r²SCAN+U single point (10 atoms, 128 k-points, spin-polarised): 30 s on 4 vCPUs (Intel Xeon).", "Together these used 3.7 vCPU-minutes."]}}